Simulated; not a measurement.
{"formula": "CsLaTe4", "space_group": "P4/nbm", "property": "band gap under pressure", "method": {"name": "r²SCAN+rVV10, from cells of slightly less and more volume with the shape and atoms relaxed, at 0 K", "program": "dft", "known_error": "In our tests of r²SCAN on nine mostly stiff crystals without moments, the gap's dE/d ln V was on average 1.0 eV from the measured one and its dE/dP 7 meV per GPa, though a soft crystal's error per GPa can be many times that."}, "notes": ["The slopes leave out spin–orbit coupling, which can change them.", "The remaining notes are on the crystal's structure and ground state.", "Without spin–orbit coupling, a narrow gap in r²SCAN+rVV10 of a compound of Sb, Te, Hg or Tl can be too wide as well as too narrow."], "caution": "Some of these results are doubtful; see the notes after them.", "values": {"gap_slope_with_pressure_meV_per_GPa": -26.0, "gap_slope_with_log_volume_eV": 0.71, "least_direct_gap_slope_with_log_volume_eV": null, "hydrostatic_bulk_modulus_GPa": 27.2}, "structure": {"origin_choice": 2, "cell": {"a": 7.017, "c": 9.541}, "sites": [["Cs", "2a", 0.25, 0.25, 0], ["La", "2b", 0.25, 0.25, 0.5], ["Te", "8m", 0.1093, 0.8907, 0.2969]], "relaxed_in": "r²SCAN+rVV10", "starting_structure": "a calculated one from the Alexandria database"}, "ground_state": {"method": "r²SCAN+rVV10", "program": "dft", "energy_above_hull_meV_per_atom": 0, "band_gap_eV": 0.71, "band_gap_with_spin_orbit_eV": 0.66, "magnetic_order": "none"}, "notes_on_the_results": {"notes": ["With 2% less and more volume (steps of 0.02 in ln V), and the shape and atoms relaxed, the pressure changes by +0.58 and −0.51 GPa, which is a bulk modulus of 27.2 GPa. Each 1% of volume changes a by 0.25% and c by 0.50%.", "The r²SCAN+rVV10 gap changes by −14 meV when squeezed and by +15 meV when stretched, so dE/d ln V is 0.71 eV and dE/dP is −26.0 meV per GPa.", "The least direct gap changes by −32 meV when squeezed and by −5 meV when stretched. Those make no single slope. The squeezed side alone gives a dE/d ln V of 1.60 eV and the stretched side −0.27, and neither counts as a result.", "A slope of under 1 eV in the volume is within the method's error, so even its sign is unsure."]}, "run_times": {"this_property": ["r²SCAN+rVV10 relaxation in a fixed cell, 5 runs (12 atoms, 96 k-points): from 7 s (1 step) to 44 s (3 steps) on 16 vCPUs, summing to 89 s.", "r²SCAN+rVV10 single point with band energies, 3 runs (12 atoms, 64 k-points, bands at 23 k-points): 10 to 11 s each on 16 vCPUs (Intel Xeon), summing to 32 s.", "Together these used 32 vCPU-minutes."]}}